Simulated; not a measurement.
{"step": "Al(CH3)BrCl* → Al(CH3)Cl* + Br*", "face": "Al₃Ti(110)", "about": "Part of a network of reactions for the thermal atomic layer deposition of Al3Ti on itself. The slab was cut from the crystal at rev-vdW-DF2's lattice (a = 3.833, c = 8.610 Å), and is 8.1 Å thick, with its lowest 57% of atoms held and Al outermost. In rev-vdW-DF2 it had the lowest surface energy of 23 endings of 9 low-index faces that aren't polar, each in its smallest cell, at chemical potentials midway between those of the film's equilibria with its two neighbouring solids. In rev-vdW-DF2's tests of this slab with Cl, CO and an adatom, a finer k-mesh than the energies' moved an energy of adsorption by up to 0.03 eV (1.9%), a wider cell (where the site was the same) by 0.007 eV (0.5%), and more held layers by 0.07 eV (4.5%), where the percentages are of those energies' mean size.", "method": "Plane-wave PAW DFT in our DFT code. rev-vdW-DF2 made the structures and vibrations, from starts that learned potentials proposed, and r²SCAN+rVV10, optB88-vdW and RPBE are single points on those structures. optB88-vdW is close kin to rev-vdW-DF2, so their agreement shows little, and RPBE has no dispersion, so it binds large fragments too weakly. A star marks what is adsorbed. Each fragment is alone in its cell on a clean face, where a film that grows is crowded and rough. Energies are electronic, with no zero-point energy unless they say so. The slab is Al66Ti18, with its lowest 48 atoms held, in a cell of 1.40 nm² by 25 Å, with a dipole correction. Its k-mesh is 2×2 shifted for structures and 3×3 shifted for energies, which are extrapolated from a Gaussian smearing of 0.2 eV. Each energy had a search for lower electronic states. rev-vdW-DF2's also tested for a magnet, and the other methods have spin only where it found one. Wavenumbers are with the slab held still, so by the reduced mass the stretch of a bond to one of its atoms is too low, by up to about half where that atom is much the lighter. Reactants and products are each at their lowest found, and apart, from runs that aren't among those timed here. Free molecules and solids were relaxed in rev-vdW-DF2 too, in cells and meshes of their own, and each method has one cutoff for them and the slab. Atoms count as bonded within 1.22 times the sum of their covalent radii plus 0.1 Å, and hollows of different stacking aren't told apart.", "search": "The learned potential PET-MAD began 18 scans and 40 guesses with the bonds half made, and refined the lowest, which it also tried at 24 other places. Another learned potential climbed from 32 copies of the lowest tops. DFT tried 2 of the lowest paths, and a lower one may exist. Moves between sites and conformers are taken to be faster than the step. One calculator jumped between all these structures, which is the likely cause of any warning on its trajectory's energy.", "known_errors": ["Against 15 barriers of small molecules on Ru, Rh, Ir and NiAl, derived from measurements (three are those of functionals that match molecular beams, one of them RPBE), the mean absolute error was 0.41 eV (46% of the mean size) in rev-vdW-DF2, 0.50 (55%) in r²SCAN+rVV10, 0.35 (39%) in optB88-vdW and 0.16 (18%) in RPBE. On average rev-vdW-DF2 put the 7 from the gas 0.56 eV (77%) too low, the 5 splittings on the surface 0.29 eV (31%) too low and the 3 recombinations 0.28 eV (22%) too high. In rev-vdW-DF2, 29 differences between them of over 0.2 eV (0.87 on average) were 58% off, and 86% had the right sign. So rev-vdW-DF2 missed our pass mark (0.2 eV and 25%, with differences under 50% off and 85% right in sign). RPBE met it. Trends between faces are barely tested. No measured case had a halogen, a precursor or a large ligand, or was on Mo or a silicide.", "In all 26 whole reactions that were checked against tabulated enthalpies (of metal halides, carbonyls and RuO₄), all four methods put the way from the gaseous precursor to the film too far uphill, by a mean 1.6 to 1.9 eV a molecule (47% to 57% of the mean size). Their spread doesn't show this error, and how it's shared among the steps is unknown.", "A random 162 steps were searched again on PET-MAD alone, about three times as hard and from another seed. In rev-vdW-DF2 its top was over 0.1 eV lower (about 14% of a typical barrier) in 24, and that much higher in 11. Only 10 of the lower ones were converged saddles that lead to the products, and those were at most 0.5 eV lower.", "As a test of the program alone, VASP made r²SCAN+rVV10 single points on the same structures for 1099 steps of smaller fragments without spin. Its barriers differed from our DFT code's by a mean 0.004 eV (0.6% of their mean size), and by at most 0.03."], "outcome": "The top is a saddle that was converged on DFT's forces, with a negative curvature along its mode. DFT relaxations from its two sides gave the structures before and after it. Those could stop at 0.05 eV/Å, so either may be a shelf and no true minimum.", "top_above_the_reactants_eV": {"rev-vdW-DF2": 0.13, "r²SCAN+rVV10": 0.14, "optB88-vdW": 0.13, "RPBE": 0.13, "range": "0.01 eV, 8% of their mean size (0.01 eV without RPBE)"}, "top_above_the_free_molecule_eV": {"rev-vdW-DF2": -1.69, "r²SCAN+rVV10": -1.77, "optB88-vdW": -1.67, "RPBE": -0.84, "range": "0.93 eV, 62% of their mean size (0.10 eV without RPBE)", "signs": "agree"}, "reaction_energy_eV": {"rev-vdW-DF2": 0.14, "r²SCAN+rVV10": 0.15, "optB88-vdW": 0.15, "RPBE": 0.06, "range": "0.09 eV, 72% of their mean size (0.01 eV without RPBE)", "signs": "agree"}, "rates": {"about": "By transition-state theory, at kT/h over the highest in free energy of the top and the two sides, with no tunnelling, diffusion or count of equivalent paths. Where two fragments meet, a constant is per site, and is to be multiplied by both coverages. The adsorbate's atoms vibrate harmonically on a rigid slab, with imaginary modes and those under 50 cm⁻¹ raised to that, which understates the entropy of what is loosely bound.", "°C": [200, 300, 400], "forward": {"rev-vdW-DF2_zero_point_change_to_the_top_eV": -0.01, "rev-vdW-DF2_prefactor_over_the_top_at_300_°C_per_s": "3.1e+12", "log10_rate_constant_per_s": {"rev-vdW-DF2": [11.2, 11.4, 11.6], "r²SCAN+rVV10": [11.0, 11.3, 11.5], "optB88-vdW": [11.1, 11.4, 11.6], "RPBE": [11.2, 11.4, 11.6], "range": [0.2, 0.1, 0.1], "range_without_RPBE": [0.2, 0.1, 0.1]}}, "backward": {"rev-vdW-DF2_zero_point_change_to_the_top_eV": 0.0, "rev-vdW-DF2_prefactor_over_the_top_at_300_°C_per_s": "1.5e+12", "log10_rate_constant_per_s": {"rev-vdW-DF2": [12.3, 12.3, 12.3], "r²SCAN+rVV10": [12.2, 12.2, 12.2], "optB88-vdW": [12.4, 12.4, 12.3], "RPBE": [11.5, 11.6, 11.7], "range": [0.9, 0.8, 0.6], "range_without_RPBE": [0.2, 0.2, 0.1]}}, "from_the_gas": {"about": "Of an ideal gas that is trapped at every collision, and then either leaves or takes this step, on 15 sites a nm².", "collisions_per_site_and_s_at_10_Pa": [6400.0, 5800.0, 5400.0], "log10_chance_per_collision": {"rev-vdW-DF2": [0.0, 0.0, 0.0], "r²SCAN+rVV10": [0.0, 0.0, 0.0], "optB88-vdW": [0.0, 0.0, 0.0], "RPBE": [0.0, 0.0, 0.0], "range": [0.0, 0.0, 0.0], "range_without_RPBE": [0.0, 0.0, 0.0]}}}, "in_rev-vdW-DF2": {"apart": {"Al(CH3)BrCl*": "Al to 4 Al and 1 Ti; Br to 1 Al; Cl to 1 Al", "Al(CH3)Cl*": "Al to 4 Al and 1 Ti; Cl to 1 Al", "Br*": "Br to 2 Al"}, "along_the_path": {"before": {"eV_against_the_top_on_the_structures_mesh": -0.12, "parting_Al1–Br2_Å": 2.62, "bonded": "Al to 4 Al and 1 Ti; Br to 1 Al; Cl to 1 Al"}, "top": {"eV_against_the_top_on_the_structures_mesh": 0.0, "parting_Al1–Br2_Å": 3.23, "bonded": "Al to 4 Al and 1 Ti; Br to 2 Al; Cl to 1 Al"}, "after": {"eV_against_the_top_on_the_structures_mesh": -0.03, "parting_Al1–Br2_Å": 3.66, "bonded": "Al to 4 Al and 1 Ti; Br to 2 Al; Cl to 1 Al"}}, "at_the_top": {"bonds_to_the_slab_Å": {"Al1–Ti(s)": [2.7], "Al1–Al(s)": [2.9, 2.93, 2.96, 3.0], "Br2–Al(s)": [2.47, 3.0], "Cl7–Al(s)": [2.35]}, "own_bonds_Å": {"Al1–C3": 1.97, "C3–H4": 1.1, "C3–H5": 1.1, "C3–H6": 1.1, "Al1–Cl7": 2.4}, "bader_charge_e": -1.21, "bader_charges_e": {"Al1": 1.13, "Br2": -0.76, "C3": -0.72, "H4": 0.01, "H5": -0.0, "H6": -0.01, "Cl7": -0.88}, "work_function_eV": {"clean": 4.3, "with_it": 4.62}, "d_band_centre_of_the_bonded_atoms_when_clean_eV": 1.23, "largest_move_of_a_slab_atom_Å": 0.11, "wavenumbers_cm-1": "42i 35 50 61 85 92 127 144 165 175 211 281 604 633 650 1171 1387 1395 2923 2993 3012", "structure_Å": "Al1 0.00 0.00 1.44; Br2 2.32 -2.05 2.36; C3 -1.07 -0.56 3.01; H4 -0.70 -0.08 3.93; H5 -1.03 -1.65 3.16; H6 -2.13 -0.28 2.87; Cl7 1.40 1.70 2.41; Ti(s) 0.06 -0.05 -1.26; Al(s) 1.49 2.13 0.10; Al(s) -1.32 -2.23 -0.06; Al(s) -1.31 2.11 -0.06; Al(s) 1.42 -2.20 0.06; Al(s) 4.17 -2.20 0.00"}}, "notes": ["No barrier was sought between the gas and its adsorbed state."], "run_times": ["a search for a fragment's poses with the learned potential PET-MAD (91 atoms): 524 s on 16 vCPUs (AMD EPYC).", "a search for a step's saddles with the learned potential PET-MAD (91 atoms): 597 s on 16 vCPUs (Intel Xeon).", "rev-vdW-DF2 search for a saddle and its ends in our DFT code, with the learned potential PET-MAD choosing the steps (91 atoms): 424 s on 16 vCPUs (Intel Xeon).", "rev-vdW-DF2 relaxation of a slab in our DFT code (84 atoms): 22 s on 16 vCPUs (AMD EPYC).", "rev-vdW-DF2 single point on a slab in our DFT code, with a search for lower electronic states, 3 runs (84 to 91 atoms): 16 to 228 s each on 16 vCPUs (AMD EPYC, Intel Xeon).", "r²SCAN+rVV10 single point on a slab in our DFT code, with a search for lower electronic states, 2 runs (84 to 91 atoms): 87 to 168 s each on 16 vCPUs (AMD EPYC, Intel Xeon).", "optB88-vdW single point on a slab in our DFT code, with a search for lower electronic states, 2 runs (84 to 91 atoms): 23 to 104 s each on 16 vCPUs (AMD EPYC, Intel Xeon).", "RPBE single point on a slab in our DFT code, with a search for lower electronic states, 2 runs (84 to 91 atoms): 21 to 28 s each on 16 vCPUs (AMD EPYC).", "searches for saddles and their ends with a learned potential, and not DFT (91 atoms): 16 s on one shared H100.", "rev-vdW-DF2 force constants of an adsorbate by finite differences in our DFT code, 2 runs (91 atoms): 238 to 508 s each on 16 vCPUs (AMD EPYC, Intel Xeon)."]}